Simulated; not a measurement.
{"material": "amorphous GaNdO₃ on 4H-SiC", "family": "amorphous insulators on GaN and silicon carbide", "design": {"channel": "4H-SiC", "host": "Nd", "guest": "Ga", "share": 0.5, "nitrogen": 0}, "what": "one cell of amorphous GaNdO₃", "formula": "Ga21Nd21O63", "method": "Quenched from the melt with the learned potential PET-MAD, which also gave the vibrations, and relaxed with its cell in r²SCAN (our DFT code). The gap with vibrations is from one snapshot, so its difference from the gap at rest is noisy. A gap is at Γ. It passes over one filled level for every 20 anions, and up to as many empty ones that are spread over fewer than ten atoms. The optical permittivity is from r²SCAN in VASP.", "check_against_measurements": {"summary": "Barriers for holes were compared with 18 photoemission values from three groups, mostly of simple oxides on GaN. A change of insulator within one group's values was 0.63 eV off, against 1.03 eV for predicting no change, but among the metal oxides alone it was hardly better than predicting no change. Barriers for electrons failed the same check (1.6 eV off, no better than no change), and oxynitrides, the interface's own dipole and the other properties are unchecked.", "properties": {"barrier for holes": {"bar": "missed, with an error in a change of 0.63 eV, where 0.5 was allowed and predicting no change gives 1.03", "least_change_taken_as_resolved": "0.65 eV"}}, "failed": {"barrier for electrons": "an error in a change of 1.63 eV, against a bar of 0.50 and 1.60 for predicting no change"}}, "known_limit": "Against 12 measured cases on GaN and SiC, ten of this method's conduction edges were within about 0.8 eV, as often high as low. MgO's was about 3 eV too low, and that of an oxide of Al and Ti 1.5 eV too high. So a change in the barrier for electrons between insulators was no better than predicting none. Where our DFT code holds a lanthanide's 4f shell in the core, it uses pslibrary's PAW files with an added f projector. That projector was set by agreement with VASP, so a repeat in VASP isn't wholly independent.", "caveats": ["The learned potential treated Nd as La. DFT has Nd with its 4f shell in the core, so the edges leave out any 4f levels.", "By our own rule, a cell is partly crystallised if its cations' strongest Bragg peak is over half a perfect crystal's. Glassy ones have 0.15 to 0.4 of it, and some lie between.", "The hybrid's gaps of these glasses can miss those of real films by about 2 eV either way. Silica's is 9.9 eV against a measured 8.9 (Afanas'ev and Stesmans, 2000), and MgO's barriers on GaN are 2.3 eV for holes and 0.1 for electrons, against a measured 1.2 and 2.8 (Supardan and colleagues, 2019)."], "quench_ps": 13.8, "partly_crystallised": false, "density_g_cm3": 6.088, "optical_permittivity_zz": 3.821, "gap_ev": {"r2scan": 3.584, "hse06": 4.612, "dielectric_dependent_pbe0": 5.456, "dielectric_dependent_pbe0_with_vibrations": 5.121}, "cations": {"Ga": {"anions_around": 4.238, "median_bond_angstrom": 1.861}, "Nd": {"anions_around": 6.857, "median_bond_angstrom": 2.453}}, "largest_force_left_ev_angstrom": 0.043, "structure_from_learned_potential": {"lattice_angstrom": [[11.614, 0.0, 0.0], [0.0, 11.614, 0.0], [0.0, 0.0, 11.614]], "sites_fractional": [["O", 0.6084, 0.2033, 0.9231], ["Ga", 0.8767, 0.1984, 0.1413], ["Ga", 0.4351, 0.8349, 0.1782], ["Nd", 0.9367, 0.9039, 0.0079], ["Ga", 0.9015, 0.8603, 0.3475], ["O", 0.8648, 0.434, 0.642], ["O", 0.777, 0.7906, 0.9737], ["Ga", 0.5054, 0.9059, 0.4938], ["O", 0.8201, 0.1526, 0.2826], ["O", 0.8869, 0.3592, 0.8871], ["Ga", 0.2335, 0.3764, 0.446], ["O", 0.7611, 0.3145, 0.1261], ["O", 0.9659, 0.9582, 0.4516], ["Ga", 0.0153, 0.6362, 0.825], ["O", 0.8391, 0.5905, 0.8075], ["O", 0.4574, 0.9131, 0.3433], ["O", 0.6228, 0.4116, 0.7742], ["O", 0.1601, 0.4958, 0.5214], ["O", 0.433, 0.7935, 0.0068], ["Ga", 0.2325, 0.0767, 0.0984], ["O", 0.0577, 0.5252, 0.2001], ["O", 0.8739, 0.3537, 0.4197], ["Ga", 0.7835, 0.3909, 0.7747], ["O", 0.5503, 0.7543, 0.5266], ["O", 0.7833, 0.2347, 0.7221], ["O", 0.2309, 0.9621, 0.4194], ["O", 0.0034, 0.6561, 0.658], ["Nd", 0.0908, 0.1195, 0.4478], ["O", 0.618, 0.3613, 0.3307], ["O", 0.9973, 0.6071, 0.9817], ["O", 0.385, 0.3045, 0.8202], ["Nd", 0.248, 0.3975, 0.9219], ["Nd", 0.2616, 0.6075, 0.662], ["Nd", 0.5077, 0.0245, 0.994], ["O", 0.7929, 0.5344, 0.234], ["O", 0.6405, 0.9831, 0.503], ["O", 0.9995, 0.2973, 0.1183], ["O", 0.8735, 0.0987, 0.0236], ["Nd", 0.8758, 0.4701, 0.0515], ["O", 0.5209, 0.1807, 0.6769], ["Ga", 0.2632, 0.884, 0.5769], ["Nd", 0.5042, 0.2874, 0.5062], ["O", 0.7768, 0.6083, 0.5054], ["O", 0.1157, 0.326, 0.3524], ["O", 0.3561, 0.7081, 0.2364], ["O", 0.574, 0.1456, 0.1579], ["Nd", 0.9574, 0.1699, 0.8547], ["Ga", 0.5234, 0.5354, 0.7411], ["O", 0.8919, 0.0016, 0.7806], ["Nd", 0.6616, 0.0158, 0.3], ["Nd", 0.4441, 0.5968, 0.045], ["Ga", 0.5373, 0.2757, 0.8035], ["O", 0.3978, 0.5576, 0.8366], ["O", 0.2254, 0.1313, 0.251], ["Nd", 0.4769, 0.8249, 0.7705], ["Nd", 0.0716, 0.3735, 0.6608], ["O", 0.6829, 0.5797, 0.0179], ["Ga", 0.644, 0.4703, 0.2158], ["O", 0.9948, 0.7315, 0.3547], ["O", 0.1446, 0.2548, 0.809], ["Nd", 0.3011, 0.1296, 0.732], ["Nd", 0.9867, 0.8764, 0.6615], ["O", 0.1111, 0.7843, 0.1165], ["O", 0.7451, 0.8158, 0.3686], ["O", 0.3198, 0.9479, 0.1693], ["Nd", 0.1815, 0.7961, 0.3087], ["Ga", 0.753, 0.2801, 0.3527], ["O", 0.1308, 0.519, 0.7963], ["O", 0.2485, 0.3769, 0.1239], ["Ga", 0.8464, 0.623, 0.6477], ["O", 0.3728, 0.4124, 0.3812], ["O", 0.6086, 0.6656, 0.7815], ["Ga", 0.7102, 0.7563, 0.5106], ["Ga", 0.8377, 0.2828, 0.5684], ["Nd", 0.7226, 0.7337, 0.1664], ["Ga", 0.7241, 0.6683, 0.8909], ["Ga", 0.3402, 0.0311, 0.3247], ["Ga", 0.6257, 0.2653, 0.0658], ["O", 0.3554, 0.9809, 0.8616], ["O", 0.1592, 0.9965, 0.6331], ["O", 0.3521, 0.1618, 0.0409], ["Nd", 0.7012, 0.0526, 0.6844], ["Ga", 0.1132, 0.3702, 0.202], ["O", 0.2409, 0.2582, 0.5561], ["O", 0.1259, 0.0145, 0.0024], ["Nd", 0.4434, 0.6153, 0.4058], ["O", 0.5398, 0.3977, 0.1044], ["O", 0.7967, 0.7915, 0.6384], ["O", 0.2815, 0.74, 0.4929], ["O", 0.8593, 0.8966, 0.1978], ["Ga", 0.1134, 0.6281, 0.0879], ["O", 0.0447, 0.7958, 0.8496], ["O", 0.2712, 0.7913, 0.7259], ["O", 0.978, 0.2076, 0.5929], ["O", 0.5987, 0.9597, 0.8226], ["Nd", 0.9381, 0.5395, 0.3846], ["O", 0.4068, 0.95, 0.6076], ["O", 0.4381, 0.1494, 0.3766], ["Nd", 0.2278, 0.8395, 0.938], ["Nd", 0.3995, 0.2725, 0.2104], ["O", 0.2485, 0.6038, 0.0129], ["O", 0.4583, 0.5157, 0.5967], ["O", 0.5853, 0.8866, 0.1567], ["O", 0.5609, 0.6051, 0.2381], ["O", 0.7045, 0.2205, 0.498]]}, "structure_after_r2scan": {"lattice_angstrom": [[11.619, 0.199, -0.413], [0.199, 11.331, 0.119], [-0.413, 0.119, 11.417]], "sites_fractional": [["O", 0.6022, 0.2015, 0.9337], ["Ga", 0.8723, 0.1954, 0.1386], ["Ga", 0.4349, 0.8504, 0.1964], ["Nd", 0.9427, 0.8965, 0.0046], ["Ga", 0.9053, 0.8576, 0.3514], ["O", 0.87, 0.4223, 0.6486], ["O", 0.7891, 0.7741, 0.9742], ["Ga", 0.4973, 0.8995, 0.4971], ["O", 0.8235, 0.1455, 0.2826], ["O", 0.8733, 0.34, 0.9079], ["Ga", 0.2286, 0.3701, 0.4458], ["O", 0.7537, 0.3247, 0.1407], ["O", 0.9468, 0.9607, 0.4652], ["Ga", 0.0579, 0.6322, 0.8271], ["O", 0.8078, 0.5632, 0.8065], ["O", 0.4414, 0.9349, 0.3433], ["O", 0.621, 0.4011, 0.7588], ["O", 0.1485, 0.493, 0.5147], ["O", 0.4503, 0.7931, 0.9848], ["Ga", 0.2397, 0.0909, 0.0749], ["O", 0.0558, 0.5302, 0.2031], ["O", 0.886, 0.3426, 0.4296], ["Ga", 0.7839, 0.3882, 0.7792], ["O", 0.5532, 0.7445, 0.5016], ["O", 0.7776, 0.2252, 0.7226], ["O", 0.2121, 0.9767, 0.4099], ["O", 0.9987, 0.6513, 0.6709], ["Nd", 0.0631, 0.1225, 0.4592], ["O", 0.6237, 0.3809, 0.3353], ["O", 0.0151, 0.5751, 0.9667], ["O", 0.3864, 0.3036, 0.7901], ["Nd", 0.2691, 0.3834, 0.9196], ["Nd", 0.2729, 0.596, 0.6504], ["Nd", 0.5011, 0.0282, 0.0002], ["O", 0.7997, 0.5479, 0.2335], ["O", 0.6368, 0.9658, 0.5191], ["O", 0.9886, 0.3001, 0.1212], ["O", 0.8756, 0.0922, 0.0238], ["Nd", 0.8746, 0.4762, 0.0499], ["O", 0.5279, 0.1693, 0.6692], ["Ga", 0.2541, 0.8777, 0.578], ["Nd", 0.5246, 0.3023, 0.5134], ["O", 0.7901, 0.6144, 0.5003], ["O", 0.1147, 0.3119, 0.347], ["O", 0.3514, 0.7219, 0.2363], ["O", 0.5663, 0.156, 0.1724], ["Nd", 0.9697, 0.1648, 0.8617], ["Ga", 0.524, 0.533, 0.7415], ["O", 0.8967, 0.9899, 0.7938], ["Nd", 0.6585, 0.0302, 0.3246], ["Nd", 0.4466, 0.6033, 0.039], ["Ga", 0.5395, 0.2659, 0.7964], ["O", 0.4044, 0.5479, 0.8375], ["O", 0.2469, 0.1428, 0.2299], ["Nd", 0.4668, 0.8318, 0.7826], ["Nd", 0.0717, 0.3717, 0.6592], ["O", 0.6732, 0.5768, 0.0203], ["Ga", 0.6501, 0.4843, 0.2096], ["O", 0.0117, 0.7329, 0.3777], ["O", 0.1498, 0.2529, 0.8141], ["Nd", 0.2995, 0.1312, 0.7207], ["Nd", 0.9849, 0.8731, 0.6675], ["O", 0.1076, 0.7825, 0.1118], ["O", 0.747, 0.8289, 0.3624], ["O", 0.3262, 0.9482, 0.1147], ["Nd", 0.1771, 0.8029, 0.3063], ["Ga", 0.7608, 0.286, 0.3441], ["O", 0.158, 0.5092, 0.7847], ["O", 0.2416, 0.3898, 0.1228], ["Ga", 0.8437, 0.6168, 0.6568], ["O", 0.3651, 0.4122, 0.3856], ["O", 0.5961, 0.6725, 0.7733], ["Ga", 0.7129, 0.7656, 0.506], ["Ga", 0.8366, 0.2687, 0.5762], ["Nd", 0.7199, 0.7466, 0.1611], ["Ga", 0.7144, 0.6637, 0.8885], ["Ga", 0.3294, 0.0592, 0.3497], ["Ga", 0.6162, 0.2726, 0.0735], ["O", 0.3499, 0.9873, 0.8599], ["O", 0.15, 0.9919, 0.6286], ["O", 0.3487, 0.1901, 0.0224], ["Nd", 0.7043, 0.0351, 0.7041], ["Ga", 0.1116, 0.3685, 0.1977], ["O", 0.2174, 0.2502, 0.5585], ["O", 0.1194, 0.0289, 0.9864], ["Nd", 0.4449, 0.6114, 0.3944], ["O", 0.5252, 0.4061, 0.1042], ["O", 0.7935, 0.7924, 0.6477], ["O", 0.2848, 0.7385, 0.4855], ["O", 0.8776, 0.8755, 0.1922], ["Ga", 0.121, 0.6211, 0.0855], ["O", 0.0584, 0.7928, 0.8562], ["O", 0.2678, 0.7811, 0.7227], ["O", 0.9786, 0.1918, 0.6198], ["O", 0.5972, 0.9616, 0.8391], ["Nd", 0.9454, 0.5406, 0.3874], ["O", 0.3975, 0.9471, 0.6035], ["O", 0.4381, 0.167, 0.3956], ["Nd", 0.2361, 0.8432, 0.9478], ["Nd", 0.3998, 0.2837, 0.2153], ["O", 0.2504, 0.6207, 0.003], ["O", 0.455, 0.5141, 0.5912], ["O", 0.5803, 0.9, 0.1684], ["O", 0.5616, 0.6204, 0.2323], ["O", 0.7086, 0.2074, 0.482]]}, "run_times": ["r²SCAN and HSE06 on the channel's crystal in our DFT code (8 atoms): 8 s on 16 vCPUs (Intel Xeon).", "melt, quench and vibrations of the glass with PET-MAD, 6 runs (105 atoms): 993 to 2,172 s each on 4 vCPUs (AMD EPYC, Intel Xeon).", "r²SCAN relaxation of the glass in our DFT code, 6 runs (105 atoms): 308 to 794 s each on 16 vCPUs (AMD EPYC, Intel Xeon).", "levels of the glass in our DFT code, once with HSE06 and twice with dielectric-dependent PBE0, 6 runs (105 atoms): 303 to 572 s each on 16 vCPUs (AMD EPYC, Intel Xeon).", "melt and quench of the insulator on the channel with PET-MAD, 10 runs (280 atoms): 1,232 to 1,582 s each on 16 vCPUs (AMD EPYC).", "r²SCAN relaxation of the stack in our DFT code, 10 runs (376 atoms): 237 to 1,007 s each on 16 vCPUs (Intel Xeon)."]}